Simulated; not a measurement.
{"formula": "Y2RhAl4Ge2", "space_group": "I4/mmm", "property": "relaxed structure and formation energy", "method": {"name": "r²SCAN", "program": "dft", "known_error": "On alloys and other crystals with few anions or none in our tests, it missed measured formation enthalpies by 0.05 eV per atom and volumes by 1.5% on average. Its competing phases and elements may have used one too. Put on one zero, their energies agreed within 0.13 meV per atom in nine of ten, but about one magnetic run in fifty ended in another state."}, "notes": ["A learned potential took the relaxation's first steps, and DFT finished it. No distortion of lower symmetry was looked for, except any that an order of spins or orbitals brings, so the crystal may be unstable against one.", "The hull is built from a list of measured and predicted phases of these elements, in the same method. Most of those were relaxed by a learned potential and then loosely by DFT, which in a few left the potential's cell as it was.", "In our tests the cohesive energies of 22 transition metals missed by 0.4 eV per atom on average, and a compound carries its elements' errors in proportion.", "The states at the Fermi level are averaged over about 0.1 eV.", "The formation energy is relative to hcp Y (ferromagnetic in r²SCAN, unlike the real metal; the moments lower that metal by about 40 meV per Y atom), fcc Rh, fcc Al and diamond Ge.", "Our list of phases has no other structure of this formula, so none was compared."], "values": {"formation_energy_eV_per_atom": -0.831, "energy_above_hull_meV_per_atom": 0, "cohesive_energy_eV_per_atom": 4.81, "band_gap_eV": 0.0, "states_at_fermi_level_per_eV_per_atom": 0.22, "unenhanced_sommerfeld_coefficient_mJ_per_K2_per_mol_of_atoms": 0.51, "density_g_per_cm3": 5.17, "volume_Å3_per_atom": 19.07, "magnetic_order": "none", "dimensions_of_bonding": 3, "is_polar": false, "nearest_neighbours_Å": {"Rh–Al": 2.48, "Al–Ge": 2.8, "Y–Ge": 2.97}, "neighbours": {"Y": "5 Ge (1 at 2.97 and 4 at 2.99 Å) and 4 Al at 3.10 Å", "Rh": "8 Al at 2.48 Å [cube]", "Al": "2 Rh at 2.48 Å, 5 Al (1 at 2.67 and 4 at 2.96 Å), 2 Ge at 2.80 Å and 2 Y at 3.10 Å", "Ge": "4 Al at 2.80 Å and 5 Y (1 at 2.97 and 4 at 2.99 Å)"}, "shortest_distances_of_other_pairs_Å": {"Y–Rh": 3.62, "Y–Y": 3.91}, "lowest_mixture_of_other_formulas": [{"formula": "Y2Rh3Al9", "space_group": "Cmcm", "share_of_atoms": 0.444, "formation_energy_eV_per_atom": -0.894, "structure_is_from": "the Materials Project"}, {"formula": "Y3Al2Ge4", "space_group": "C2/m", "share_of_atoms": 0.429, "formation_energy_eV_per_atom": -0.73, "structure_is_from": "Alexandria"}, {"formula": "YRhAl4Ge2", "space_group": "R-3m", "share_of_atoms": 0.127, "formation_energy_eV_per_atom": -0.665, "structure_is_by_analogy": true}], "energy_above_that_mixture_meV_per_atom": -37}, "structure": {"cell": {"a": 4.188, "c": 19.566}, "sites": [["Y", "4e", 0, 0, 0.1848], ["Rh", "2a", 0, 0, 0], ["Al", "8g", 0, 0.5, 0.0683], ["Ge", "4e", 0, 0, 0.3366]], "relaxed_in": "r²SCAN", "before_relaxation": {"source": "a calculated one, made by putting other elements into a structure from the Materials Project or the Crystallography Open Database and relaxing it with the learned potential PET-OMat", "space_group": "I4/mmm", "cell": {"a": 4.202, "c": 19.712}, "sites": [["Y", "4e", 0, 0, 0.1855], ["Rh", "2a", 0, 0, 0], ["Al", "8g", 0, 0.5, 0.0688], ["Ge", "4e", 0, 0, 0.3363]]}}, "notes_on_the_results": {"notes": ["The relaxed crystal is itself among the listed phases, one built by analogy with a form of Tb₂NiAl₄Ge₂.", "No lower state came from starting with parallel spins."]}, "run_times": {"relaxation_and_ground_state": ["The learned potential PET-MAD, first guess at the structure, which DFT may not use (9 atoms): 11 s on 4 vCPUs (AMD EPYC).", "r²SCAN single point, 5 runs (9 atoms): from 7 s (243 k-points, light settings) to 14 s (576 k-points) on 4 vCPUs, summing to 52 s.", "r²SCAN relaxation (9 atoms, 243 k-points, 5 steps): 16 s on 4 vCPUs (AMD EPYC).", "r²SCAN relaxation (9 atoms, 576 k-points, 4 steps): 9 s on 16 vCPUs (AMD EPYC).", "r²SCAN single point with band energies (9 atoms, 256 k-points, bands at 157 k-points): 10 s on 16 vCPUs (AMD EPYC).", "Together these used 10 vCPU-minutes."]}}